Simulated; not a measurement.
{"formula": "Pa6NpN12", "space_group": "R-3", "property": "band gap", "method": {"name": "HSE06, without phonons or spin–orbit coupling", "program": "dft", "known_error": "We have no test on such magnets, and in our tests on four magnetic dioxides of actinides HSE06 missed the measured gap by 0.3 eV on average."}, "notes": ["Whether the gap is direct is judged in the zone of the magnetic cell, which is twice as large as the crystal's primitive cell and folds its bands.", "Spin–orbit coupling, which is left out, splits a partly filled f shell, and may change this gap markedly.", "The remaining notes are on the crystal's structure and ground state.", "Few compounds of Pa have been made, so a missing competing phase is likelier than usual.", "A partly filled 5f shell has several states in r²SCAN, and a calculation can end in one that is up to 0.1 eV per atom above the lowest, with another gap and another ranking of the magnetic orders.", "The ground state's moments on neptunium are the spins alone, without the orbital moments that spin–orbit coupling brings. The real moments on neptunium, and their order, may be quite different, or they may vanish.", "r²SCAN puts the filled 5f levels of neptunium too high and the empty ones too low, so the real gap may be much wider than r²SCAN's.", "r²SCAN can choose the wrong magnetic order, or give one to a crystal that really has none."], "caution": "The crystal's structure or ground state is in some doubt; see the notes after the results.", "values": {"band_gap_eV": 2.8, "gap_type": "indirect", "least_direct_gap_eV": 2.86, "band_gap_with_spin_orbit_eV": null}, "structure": {"cell": {"a": 10.048, "c": 9.432}, "sites": [["Pa", "18f", 0.0477, 0.2558, 0.6558], ["Np", "3a", 0, 0, 0], ["N", "18f", 0.0329, 0.2252, 0.4005], ["N", "18f", 0.0401, 0.2075, 0.895]], "relaxed_in": "r²SCAN", "starting_structure": "a calculated one from the Alexandria database"}, "ground_state": {"method": "r²SCAN", "program": "dft", "energy_above_hull_meV_per_atom": 0, "band_gap_eV": 1.71, "band_gap_with_spin_orbit_eV": 1.47, "magnetic_order": "antiferromagnetic"}, "notes_on_the_results": {"notes": ["HSE06 with spin–orbit coupling isn't set up here for magnets. The change that the coupling makes in r²SCAN would leave a gap of 2.56 eV, but what it does to this partly filled shell there needn't hold in HSE06.", "The remaining notes are on the crystal's structure and ground state.", "The ground state's band edges weren't searched for again with spin–orbit coupling, so its gap with that may be too wide."]}, "run_times": {"this_property": ["HSE06 single point with band energies, 2 runs (38 atoms, 3×3×3 k-mesh, bands at 5 k-points, spin-polarised): 12 to 19 min each on 32 vCPUs (Intel Xeon).", "PBEsol+U single point, 2 runs (38 atoms, 9 k-points, spin-polarised): 44 to 56 s each on 4 vCPUs (Intel Xeon).", "PBEsol+U search for the lowest filling of the orbitals (38 atoms, 9 k-points, spin-polarised, light settings): 98 s on 4 vCPUs (Intel Xeon).", "Together these used 17 vCPU-hours."]}}